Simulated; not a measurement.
{"conductor": "MoP (WC type)", "space_group": "P-6m2 (187)", "shape": "a free-standing wire along [2-1-10]", "atoms_in_the_bare_cut's_repeat": "Mo8P8", "nominal_diameter_nm_at_r²SCAN's_lattice": 0.95, "series": ["The wires of MoP (WC type) along [2-1-10]"], "about": "The ballistic conductance counts the channels that are open along the current, with the atoms at rest. It's the most that this perfect periodic structure could pass, with ideal contacts, and isn't a resistivity: a real line conducts far less once it's longer than a mean free path, and roughness can scatter its surface's states most.", "method": "Plane-wave PAW DFT in VASP, in r²SCAN, PBEsol and RPBE, at 450 eV, with the datasets P and Mo_pv, about 11 Å of vacuum and no dipole correction. The structure is r²SCAN's, and in PBEsol and RPBE it's scaled evenly to that method's own bulk volume, without being relaxed again. The self-consistent run, which gives the work function, has a Gaussian smearing of 0.06 eV, and k-points that span 60 Å or more. In its fixed potential we took the bands and their slopes at 60 k-points in r²SCAN, on a mesh that is 3 times as fine near the Fermi level. Our own script then continued each level linearly across its cell of that mesh, found the chemical potential at 300 K, and averaged the number of open channels over the electrons' energies. The bulk's values are calculated likewise, along the same direction. The nominal diameter and cross-section are those of a cylinder that holds the conductor's atoms at the bulk's mean volume for an atom. The excess energy is at 0 K, over as much of the bulk crystal as its atoms make. 1 fΩ m² is 10⁻¹⁵ Ω m², and one quantum is 77.5 µS.", "structure_found_by": "Of the round cuts of about this diameter through the crystal, we took the one that breaks the fewest bonds for its girth and keeps near the formula, by a count of bonds and not by DFT. It keeps r²SCAN's bulk lattice along its axis, in the shortest repeat. PBEsol relaxed all its atoms, both as cut and from a shaken start with no symmetry. The shaken one ended no lower, to within 6 meV, so r²SCAN then relaxed the other. Longer repeats and other packings weren't searched, so it needn't be the lowest form, and a real wire might reconstruct or break up. r²SCAN's relaxation has 0.1 eV of smearing, and k-points that span 40 Å or more. With those it also tried a start with parallel moments and one with mixed signs. The cell is 0.115 eV lower with moments, so it was relaxed again with them, and the other methods start from those. Each method's final run also started from larger moments, whose state is taken, with no further relaxation, if it's over 3 meV lower. r²SCAN was also searched again with its final run's settings, from parallel and mixed moments, and the lowest settled state is taken if it's over 3 meV lower, in that method alone and with no further relaxation. Another magnetic order may be lower still.", "tests": "Our sums gave free electrons' exact conductance within 1% in one, two and three dimensions, but they can miscount at a node or a small gap, usually upwards, unless the mesh there is very fine. Several metals' bulk conductances are within about 1% of those that a second code, our DFT code, gave by another method, and CoSi's and CuAl2's within 3%. A finer mesh moved most tested bulks' by at most about 1%. In six wires, of Cu, Ru, Mo, NiAl, CoSi and NbAs, a cutoff of 600 eV, 5 Å more vacuum or denser k-points in the self-consistent run moved r²SCAN's conductance by at most 1.3%, its excess energy by 0.2% and its work function by 0.09 eV (2%). Two other settings matter more. ", "lab_check": "The conductance hasn't been checked against measurements. The work functions missed our check, on 24 clean faces of ten elements, in films of 1.5 nm or more, against Derry, Kern and Worth's recommended values (as arXiv:1902.07811 quotes them). On average r²SCAN's were 0.28 eV (5.9%) off, PBEsol's 0.20 eV (4.2%) and RPBE's 0.41 eV (8.7%), mostly too low, where our mark was 5%. Their changes between faces were 38 to 43% off, against a mark of 35%, though about 89% had the right sign.", "doubts": ["Some of these results are doubtful; see the notes after them."], "results": {"r²SCAN": {"ballistic_conductance_along": {"[2-1-10]": {"in_quanta_of_2e2_over_h": 4.53, "per_area_of_the_cross_section_per_fOhm_m2": 0.493, "the_bulk's_per_fOhm_m2": 0.6, "over_the_bulk's": 0.822, "quanta_with_the_chemical_potential_shifted_by_eV": {"-0.2": 5.8, "-0.1": 5.18, "+0.1": 4.47, "+0.2": 5.24}, "percent_in_the_up_spin": 45, "conductivity_over_the_bulk's_if_all_states_had_one_lifetime": 0.461}}, "density_of_states_at_the_chemical_potential_per_eV_and_atom_of_the_conductor": 0.483, "the_bulk's_density_of_states": 0.369, "work_function_eV": 4.52, "excess_energy_eV_per_atom": 0.956, "excess_energy_per_nominal_surface_J_m2": 2.53, "moments_in_the_atoms'_spheres_muB": {"least": -0.21, "most": 0.98, "sum": 1.26}}, "PBEsol": {"lengths_scaled_by": 0.993, "ballistic_conductance_along": {"[2-1-10]": {"in_quanta_of_2e2_over_h": 4.89, "per_area_of_the_cross_section_per_fOhm_m2": 0.539, "the_bulk's_per_fOhm_m2": 0.628, "over_the_bulk's": 0.858, "quanta_with_the_chemical_potential_shifted_by_eV": {"-0.2": 6.36, "-0.1": 5.12, "+0.1": 5.75, "+0.2": 5.39}, "percent_in_the_up_spin": 50, "conductivity_over_the_bulk's_if_all_states_had_one_lifetime": 0.389}}, "density_of_states_at_the_chemical_potential_per_eV_and_atom_of_the_conductor": 0.739, "the_bulk's_density_of_states": 0.384, "work_function_eV": 4.49, "excess_energy_eV_per_atom": 1.018, "excess_energy_per_nominal_surface_J_m2": 2.73, "moments_in_the_atoms'_spheres_muB": {"least": -0.02, "most": 0.55, "sum": 0.78}}, "RPBE": {"lengths_scaled_by": 1.0061, "ballistic_conductance_along": {"[2-1-10]": {"in_quanta_of_2e2_over_h": 5.14, "per_area_of_the_cross_section_per_fOhm_m2": 0.552, "the_bulk's_per_fOhm_m2": 0.604, "over_the_bulk's": 0.913, "quanta_with_the_chemical_potential_shifted_by_eV": {"-0.2": 6.13, "-0.1": 5.5, "+0.1": 5.32, "+0.2": 5.18}, "percent_in_the_up_spin": 51, "conductivity_over_the_bulk's_if_all_states_had_one_lifetime": 0.434}}, "density_of_states_at_the_chemical_potential_per_eV_and_atom_of_the_conductor": 0.734, "the_bulk's_density_of_states": 0.408, "work_function_eV": 4.32, "excess_energy_eV_per_atom": 0.827, "excess_energy_per_nominal_surface_J_m2": 2.16, "moments_in_the_atoms'_spheres_muB": {"least": -0.04, "most": 0.74, "sum": 1.1}}, "PBEsol+SOC": {"no_result": "It's magnetic in PBEsol, and we added spin–orbit coupling only where there are no moments."}}, "agreement_on_the_conductance_per_area": {"[2-1-10]": {"range_across_methods_as_percent_of_their_mean": 11, "it_is": "below the bulk's in every method"}}, "inside_the_wire": {"about": "In r²SCAN. The shares of the conductance along [2-1-10] weigh each state by its projections on the atoms' spheres, which favour d orbitals.", "a_bond_joins_atoms_of_the_ideal_cut_within_A": 2.94, "percent_of_the_bulk's_bonds_lost": 25, "mean_change_in_a_bond's_length_percent": -1.2, "widest_distance_across_between_nuclei_A": 8.9, "percent_of_atoms_that_lost_a_bond": 62, "percent_of_the_conductance_on_those": 64}, "structure_in_r²SCAN": {"repeat_A": [[3.2359, 0.0, 0.0]], "currents'_directions": {"[2-1-10]": [1.0, 0.0, 0.0]}, "atoms_A": [["Mo", 0.0, 4.324, 8.213], ["P", 1.618, 5.865, 9.194], ["P", 1.618, 2.814, 9.102], ["P", 0.0, 5.865, 6.3], ["Mo", 1.618, 4.225, 11.073], ["Mo", 0.0, 7.478, 8.243], ["P", 0.0, 2.482, 6.46], ["Mo", 1.618, 4.165, 5.77], ["P", 0.0, 5.875, 11.912], ["Mo", 1.618, 7.329, 10.973], ["Mo", 0.0, 1.176, 8.666], ["Mo", 1.618, 7.477, 5.605], ["P", 0.0, 2.538, 11.99], ["P", 1.618, 8.965, 9.323], ["Mo", 1.618, 1.205, 10.711], ["P", 0.0, 9.016, 6.416]], "their_moments_muB": [0.0, 0.01, -0.01, -0.02, -0.07, -0.08, -0.02, 0.99, 0.02, -0.16, 0.51, 0.32, 0.0, 0.0, -0.14, 0.02]}, "notes_on_the_results": {"doubts": ["It has moments in r²SCAN, unlike the bulk in these runs. r²SCAN tends to overestimate a metal's moments, so they may be too large or spurious."]}, "run_times": ["r²SCAN relaxation of a bulk crystal, in VASP, 2 runs (2 atoms): 23 to 80 s each on 16 vCPUs (AMD EPYC).", "r²SCAN bands of a bulk crystal, in VASP (2 atoms): 307 s on 16 vCPUs (AMD EPYC).", "PBEsol relaxation of a bulk crystal, in VASP, 2 runs (2 atoms): 12 to 25 s each on 16 vCPUs (AMD EPYC).", "PBEsol bands of a bulk crystal, in VASP (2 atoms): 85 s on 16 vCPUs (Intel Xeon).", "RPBE relaxation of a bulk crystal, in VASP, 2 runs (2 atoms): 9 to 28 s each on 16 vCPUs (AMD EPYC).", "RPBE bands of a bulk crystal, in VASP (2 atoms): 112 s on 16 vCPUs (AMD EPYC).", "PBEsol bands with spin–orbit coupling of a bulk crystal, in VASP (2 atoms): 344 s on 16 vCPUs (AMD EPYC).", "PBEsol relaxation of a wire, in VASP, 2 runs (16 atoms): 375 to 392 s each on 32 vCPUs (AMD EPYC).", "r²SCAN relaxation of a wire, in VASP, 2 runs (16 atoms): 341 to 764 s each on 32 vCPUs (AMD EPYC, Intel Xeon).", "r²SCAN single point of a wire, in VASP, 5 runs (16 atoms): 232 to 764 s each on 32 vCPUs (AMD EPYC, Intel Xeon).", "r²SCAN bands of a wire, in VASP (16 atoms): 1,715 s on 32 vCPUs (AMD EPYC).", "r²SCAN single point of a bulk crystal, in VASP (2 atoms): 185 s on 16 vCPUs (AMD EPYC).", "PBEsol bands of a wire, in VASP (16 atoms): 694 s on 32 vCPUs (AMD EPYC).", "PBEsol single point of a wire, in VASP (16 atoms): 243 s on 32 vCPUs (Intel Xeon).", "PBEsol single point of a bulk crystal, in VASP (2 atoms): 50 s on 16 vCPUs (AMD EPYC).", "RPBE bands of a wire, in VASP (16 atoms): 1,019 s on 32 vCPUs (AMD EPYC).", "RPBE single point of a wire, in VASP (16 atoms): 148 s on 32 vCPUs (AMD EPYC).", "RPBE single point of a bulk crystal, in VASP (2 atoms): 75 s on 16 vCPUs (AMD EPYC)."]}